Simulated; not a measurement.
{"formula": "Ca2Pt3Ga4Sn", "space_group": "P-4m2", "property": "relaxed structure and formation energy", "method": {"name": "r²SCAN", "program": "our DFT code", "known_error": "On alloys and other crystals with few anions or none in our tests, it missed measured formation enthalpies by 0.05 eV per atom and volumes by 1.5% on average. Its competing phases and elements may have used any of our builds. Put on one zero, their energies agreed within 0.13 meV per atom in nine of ten, but about one magnetic run in fifty ended in another state."}, "notes": ["A learned potential took the relaxation's first steps, and DFT finished it. No distortion of lower symmetry was looked for, except any that an order of spins or orbitals brings, so the crystal may be unstable against one.", "The values with spin–orbit coupling rest on a further run, with no atom moved. All the others leave it out. In our tests on six compounds, our DFT code and VASP differed by 0.01 eV per atom on average in the coupling's effect on the formation energy.", "The hull is built from a list of measured and predicted phases of these elements, in the same method. Most of those were relaxed by a learned potential and then loosely by DFT, which in a few left the potential's cell as it was.", "In our tests the cohesive energies of 22 transition metals missed by 0.4 eV per atom on average, and a compound carries its elements' errors in proportion.", "The states at the Fermi level are averaged over about 0.1 eV.", "A label such as Pt1 counts that element's sites, in the structure's order.", "The formation energy is relative to fcc Ca, fcc Pt, α-Ga and grey Sn.", "Our list of phases has no other structure of this formula, so none was compared.", "r²SCAN puts grey tin, the reference for Sn, about 0.1 eV per atom too far below white tin, the metal (against the real difference in Mehl et al., arXiv:2010.07168). So a metal's formation energy can be about 0.1 eV too high for each Sn atom, as our fit to measured intermetallics also finds, with a wide scatter. That changes its energy above the hull only where elemental Sn is a competing phase."], "values": {"formation_energy_eV_per_atom": -0.798, "energy_above_hull_meV_per_atom": 56, "cohesive_energy_eV_per_atom": 4.38, "band_gap_eV": 0.0, "states_at_fermi_level_per_eV_per_atom": 0.42, "unenhanced_sommerfeld_coefficient_mJ_per_K2_per_mol_of_atoms": 0.99, "density_g_per_cm3": 9.0, "volume_Å3_per_atom": 19.62, "magnetic_order": "none", "formation_energy_with_spin_orbit_eV_per_atom": -0.779, "band_gap_with_spin_orbit_eV": 0.0, "states_at_fermi_level_with_spin_orbit_per_eV_per_atom": 0.41, "dimensions_of_bonding": 3, "is_polar": false, "nearest_neighbours_Å": {"Pt–Ga": 2.45, "Ga–Sn": 2.69, "Ca–Ga": 3.22}, "neighbours": {"Ca": "8 Ga (4 at 3.22 and 4 at 3.39 Å), 6 Pt (4 at 3.24 and 2 at 3.55 Å) and 2 Sn at 3.55 Å", "Pt1": "4 Ga at 2.69 Å, 4 Sn at 2.98 Å and 4 Ca at 3.55 Å [distorted cuboctahedron]", "Pt2": "5 Ga (1 at 2.45 and 4 at 2.53 Å) and 4 Ca at 3.24 Å", "Ga1 and Ga2": "4 Pt at 2.53 Å, 4 Ga at 2.98 Å and 4 Ca at 3.39 Å [distorted cuboctahedron]", "Ga3": "3 Pt (1 at 2.45 and 2 at 2.69 Å), 2 Sn at 2.69 Å and 4 Ca at 3.22 Å", "Sn": "4 Ga at 2.69 Å, 4 Pt at 2.98 Å and 4 Ca at 3.55 Å [distorted cuboctahedron]"}, "lowest_mixture_of_other_formulas": [{"formula": "Ca2Pt3Ga5", "space_group": "Ibam", "share_of_atoms": 0.8, "formation_energy_eV_per_atom": -0.875, "structure_is_by_analogy": true}, {"formula": "Ca2Pt3Sn5", "space_group": "Pnma", "share_of_atoms": 0.2, "formation_energy_eV_per_atom": -0.773, "structure_is_from": "the Materials Project"}], "energy_above_that_mixture_meV_per_atom": 56}, "structure": {"cell": {"a": 4.221, "c": 11.014}, "sites": [["Ca", "2g", 0, 0.5, 0.2596], ["Pt", "1a", 0, 0, 0], ["Pt", "2g", 0, 0.5, 0.6264], ["Ga", "1c", 0.5, 0.5, 0.5], ["Ga", "1d", 0, 0, 0.5], ["Ga", "2g", 0, 0.5, 0.8492], ["Sn", "1b", 0.5, 0.5, 0]], "relaxed_in": "r²SCAN", "before_relaxation": {"source": "a calculated one from the Alexandria database", "space_group": "P-4m2", "cell": {"a": 4.277, "c": 11.056}, "sites": [["Ca", "2g", 0, 0.5, 0.2602], ["Pt", "1a", 0, 0, 0], ["Pt", "2g", 0, 0.5, 0.6266], ["Ga", "1c", 0.5, 0.5, 0.5], ["Ga", "1d", 0, 0, 0.5], ["Ga", "2g", 0, 0.5, 0.8496], ["Sn", "1b", 0.5, 0.5, 0]]}}, "notes_on_the_results": {"notes": ["No lower state came from starting with parallel or opposed spins."]}, "run_times": {"relaxation_and_ground_state": ["The learned potential PET-MAD, first guess at the structure, which DFT may not use (10 atoms): 14 s on 4 vCPUs (AMD EPYC).", "Our DFT code, r²SCAN single point, 9 runs (10 atoms): from 9 s (216 k-points, light settings) to 34 s (196 k-points, spin-polarised, light settings) on 4 vCPUs (AMD EPYC), summing to 3.2 min.", "Our DFT code, r²SCAN single point, 3 runs (20 atoms, spin-polarised, light settings): from 14 s (98 k-points) to 26 s (108 k-points) on 16 vCPUs (AMD EPYC), summing to 56 s.", "Our DFT code, r²SCAN relaxation (10 atoms, 196 k-points, 8 steps): 40 s on 4 vCPUs (AMD EPYC).", "Our DFT code, r²SCAN relaxation (10 atoms, 432 k-points, 5 steps): 22 s on 16 vCPUs (AMD EPYC).", "Our DFT code, r²SCAN single point with band energies (10 atoms, 256 k-points, bands at 121 k-points): 15 s on 16 vCPUs (AMD EPYC).", "Our DFT code, r²SCAN single point with density of states (10 atoms, 147 k-points, 1,176-point k-mesh for the density of states): 16 s on 16 vCPUs (AMD EPYC).", "Our DFT code, r²SCAN+SOC single point with density of states (10 atoms, 147 k-points, 1,176-point k-mesh for the density of states): 47 s on 16 vCPUs (AMD EPYC).", "Together these used 58 vCPU-minutes."]}}